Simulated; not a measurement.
{"formula": "RbNaGe2As2", "space_group": "P3m1", "property": "refractive index and optical absorption", "method": {"name": "r²SCAN+rVV10 by independent particles, moved to HSE06's gap, without excitons, local fields, phonons or spin–orbit coupling", "program": "dft", "known_error": "In our tests on 54 crystals with direct gaps over 1.2 eV, it missed the refractive index measured below the gap by 3% on average, while Abbe numbers were about a quarter too high, and absorption near the edge was often only half the measured."}, "caution": "Some of these results are doubtful; see the notes after them.", "structure": {"cell": {"a": 3.842, "c": 12.075}, "sites": [["Rb", "1a", 0, 0, 0], ["Na", "1b", "1/3", "2/3", 0.4987], ["Ge", "1c", "2/3", "1/3", 0.3148], ["Ge", "1c", "2/3", "1/3", 0.7727], ["As", "1a", 0, 0, 0.6724], ["As", "1b", "1/3", "2/3", 0.2147]], "relaxed_in": "r²SCAN+rVV10", "starting_structure": "a calculated one from the Open Quantum Materials Database"}, "values": {"refractive_index_at_long_wavelengths": 3.16, "electronic_permittivity": 10.0, "refractive_index_at_589_nm": 3.88, "refractive_index_at_589_nm_by_polarisation": {"across c": 4.24, "along c": 3.1}, "birefringence_at_long_wavelengths": 0.334, "birefringence_at_589_nm": 1.136, "abbe_number": null, "onset_of_direct_absorption_at_1_per_μm_eV": 1.12, "onset_above_band_gap_eV": 0.27, "onset_of_direct_absorption_at_10_per_μm_eV": 2.11, "direct_absorption_at_589_nm_per_μm": 9.8, "efficiency_of_an_ideal_solar_cell_0.5_μm_thick_by_direct_absorption_percent": 21.7}, "ground_state": {"method": "r²SCAN+rVV10", "program": "dft", "energy_above_hull_meV_per_atom": 49, "magnetic_order": "none"}, "notes_on_the_results": {"notes": ["Every transition is moved up by 0.22 eV, which makes the least direct gap 0.86 eV, as in HSE06. That is also its band gap, to within 0.02 eV.", "The transition across r²SCAN+rVV10's least direct gap, at Γ, is allowed: its Kane energy 2|p|²/m is 2.17 eV, as a mean over polarisations (0.00 across c and 6.5 along c).", "Some polarisation reaches 1 per μm at 0.88 eV, and at 1.77 eV all of them do, a spread of 0.89 eV. By axis, it is first reached at 1.77 eV across c and 0.88 eV along c.", "Up to 8 eV, the mean ε₂, smoothed by 0.1 eV, has a peak of 18 at 3.7 eV.", "Light of 589 nm lies above the direct gap, so the index there is the real part of a complex one, which we haven't tested and which can change fast with the wavelength. The mean index rises by 0.1041 from 656 to 486 nm, for an Abbe number of 27.7, which doesn't count, since the crystal absorbs at or near those wavelengths.", "Sunlight (AM1.5G) offers 52.4 mA/cm² above the band gap of 0.84 eV, of which a film 500 nm thick on a mirror, with no reflection at its front, absorbs 42.7. With only the radiative loss of a perfect absorber with that gap, a film's efficiency would be 21.7%.", "The onsets share the error of HSE06's gap. In our tests on 27 semiconductors to which it gave under 1 eV, HSE06 missed the measured gap by 0.2 eV on average.", "The remaining notes are on the crystal's structure and ground state.", "At its size, the gap in r²SCAN+rVV10 is typically 20 to 40% too narrow, by our tests, and can be under half the real one."]}, "run_times": {"this_property": ["HSE06 single point with band energies (6 atoms, 144 k-points, bands at 3 k-points): 87 s on 16 vCPUs (Intel Xeon).", "r²SCAN+rVV10 single point with independent-particle optics (6 atoms, 225 k-points, 67 bands, k·p interpolation between the k-points): 22 s on 4 vCPUs (Intel Xeon).", "r²SCAN+rVV10 single point with independent-particle optics (6 atoms, 225 k-points, 1 k-point for the optics, 10 empty bands): 16 s on 4 vCPUs (Intel Xeon).", "Together these used 26 vCPU-minutes."]}}